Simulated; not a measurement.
{"formula": "Cu3AsO4", "space_group": "I-42m", "property": "effective masses", "method": {"name": "HSE06 with spin–orbit coupling and without phonons, as the bare bands' conductivity masses, averaged over each edge's carriers at 300 K", "program": "dft", "known_error": "We have no test on bands so narrow or on so narrow a gap, and in our tests on 15 crystals without moments and with gaps over 1 eV, HSE06's electron masses were typically 10% from the measured ones, while holes' are less sure."}, "notes": ["Coordinates of k are in the reciprocal axes of the conventional cell.", "The remaining notes are on the crystal's structure and ground state.", "r²SCAN binds monovalent Cu in oxides too weakly against divalent Cu and the metal, by about 0.1 eV for each Cu atom in our test against measurement. So it makes Cu₂O unstable against CuO and Cu, though the real one is stable.", "r²SCAN puts Cu's and Ag's filled d levels too high, so such a compound's gap is typically 0.8 to 1.5 eV too narrow, and can close."], "caution": "Some of these results are doubtful; see the notes after them.", "structure": {"cell": {"a": 4.576, "c": 9.147}, "sites": [["Cu", "2a", 0, 0, 0], ["Cu", "4d", 0, 0.5, 0.25], ["As", "2b", 0, 0, 0.5], ["O", "8i", 0.2169, 0.2169, 0.3911]], "relaxed_in": "r²SCAN", "starting_structure": "a calculated one from the Open Quantum Materials Database"}, "values": {"electron_mass_mₑ": 0.31, "electron_mass_in_the_lightest_direction_mₑ": 0.3, "electron_mass_in_the_heaviest_direction_mₑ": 0.35, "electron_density_of_states_mass_mₑ": 0.3, "effective_density_of_conduction_states_at_300_K_per_cm3": 4.1e+18, "hole_mass_mₑ": 3.8, "hole_mass_in_the_lightest_direction_mₑ": 3.2, "hole_mass_in_the_heaviest_direction_mₑ": 6.5, "hole_density_of_states_mass_mₑ": 6.1, "effective_density_of_valence_states_at_300_K_per_cm3": 3.8e+20}, "ground_state": {"method": "r²SCAN", "program": "dft", "energy_above_hull_meV_per_atom": 157, "magnetic_order": "none"}, "notes_on_the_results": {"notes": ["Electrons at 300 K, from the DFT code's levels in HSE06, with spin–orbit coupling. The sums are on a k-mesh of 28,800 points, which is filled where there are carriers. HSE06's levels were found at 31 distinct points, and give a gap of 0.40 eV. The electrons lie in one valley at Γ.", "Over all their valleys, the conductivity mass is 0.30 mₑ in the ab plane and 0.35 along c, with a harmonic mean of 0.31. The density-of-states mass is 0.30 mₑ, and so the complexity factor is 0.9, which is that mass over the conductivity mass's harmonic mean in all three directions, both unrounded, to the power 3/2. Among the calculated states within 0.1 eV of the edge, the next band lies at least 4.43 eV higher at the same wavevector.", "By our limits, HSE06 was made self-consistent on a thinned k-mesh here. In our tests such a mesh left light masses up to 7% off where the direct gap was under 0.8 eV.", "The least direct gap is only 0.49 eV. Light masses often go nearly as that gap, and then share HSE06's error in it. Their mean at 300 K can be well above the mass at the edge itself.", "Holes at 300 K, from the DFT code's levels in HSE06, with spin–orbit coupling. The sums are on a k-mesh of 1,200 points, which is filled where there are carriers. HSE06's levels were found at 129 distinct points, and give a gap of 0.40 eV. The holes lie in four valleys near k = (0.57, 0, 0). Another maximum is 0.09 eV further from the gap, in one valley at Γ. At the edge the first two levels, usually one band's two spins, lie 0.05 eV apart. The density-of-states mass allows for that, and the distance to the next band is taken from their mean.", "Over all their valleys, the conductivity mass is 3.20 mₑ in the ab plane and 6.47 along c, with a harmonic mean of 3.85. The density-of-states mass is 6.14 mₑ, and so the complexity factor is 2.0, which is that mass over the conductivity mass's harmonic mean in all three directions, both unrounded, to the power 3/2. Among the calculated states within 0.1 eV of the edge and the valleys within 0.2 eV, the next band lies at least 0.11 eV lower at the same wavevector.", "HSE06 can misplace one valley against another by 0.1 eV. The assured values, the least that are left with any one moved that far, though none beyond 0.2 eV is moved towards the edge, are 6.08 mₑ for the density-of-states mass and 1.5 for the complexity factor. With such a move either way, of the farther valleys too, or with none, the conductivity mass is estimated at 3.16 to 4.58 mₑ in whichever direction is then lightest, and 6.46 to 6.82 in the heaviest.", "Real carriers in bands so narrow often hop as small polarons, which are left out."]}, "run_times": {"this_property": ["HSE06 single point with band energies, 2 runs (8 atoms, 147 k-points): 19 s (bands at 2 k-points) and 26 s (bands at 3 k-points) on 16 vCPUs (AMD EPYC).", "HSE06 single point (8 atoms, 147 k-points): 12 min on 16 vCPUs (AMD EPYC).", "r²SCAN single point with band energies, 2 runs (8 atoms, 75 k-points): 9 s (bands at 52 k-points) and 9 s (bands at 54 k-points) on 4 vCPUs (AMD EPYC).", "HSE06+SOC single point with band energies, 16 runs (8 atoms, 75 k-points): from 85 s (bands at 10 k-points) to 2.4 min (bands at 16 k-points) on 16 vCPUs (AMD EPYC), summing to 31 min.", "Together these used 12 vCPU-hours."]}}